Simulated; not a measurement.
{"formula": "Ru2Si3", "space_group": "Pbcn", "property": "an error bar on a formation energy", "method": {"name": "BEEF-vdW's ensemble, starting from the crystal as relaxed in r²SCAN", "program": "VASP 6.6.1", "settings": {"compare": "elements"}, "run_in": "BEEF-vdW", "as_run": ["Energies in BEEF-vdW, by VASP. Each spread is one standard deviation over its ensemble of functionals, with the structures and densities held.", "The crystal was relaxed again in BEEF-vdW, without spin, as its ground state had no moments, and its volume grew by 1.7%."], "by_quantity": ["formation energy: BEEF-vdW, with its ensemble's spread"], "in_general": "The crystal, its elements and competing phases are relaxed in BEEF-vdW, which has an ensemble of variants (Wellendorff et al., 2012). All variants are GGAs with the same dispersion, so their spread misses shared errors. Of our 124 nonmagnetic compounds, 65% had a measured enthalpy within one spread. BEEF-vdW's formation enthalpies averaged 0.18 eV per atom too shallow for insulators, 0.12 for carbides, nitrides and borides, and about right for intermetallics. VASP gives the energies, their parts, forces and stresses, and ASE makes the ensemble's members from the parts. Our own scripts step the structures to their minima, take differences between phases, and work out the members' spread and shares."}, "notes": ["Energies in BEEF-vdW, by VASP. Each spread is one standard deviation over its ensemble of functionals, with the structures and densities held.", "It wasn't set against any competing phase."], "structure": {"cell": {"a": 11.084, "b": 8.946, "c": 5.536}, "sites": [["Ru", "4c", 0, 0.0399, 0.25], ["Ru", "4c", 0, 0.5761, 0.25], ["Ru", "8d", 0.2456, 0.1877, 0.2372], ["Si", "8d", 0.0739, 0.2062, 0.9428], ["Si", "8d", 0.1328, 0.3972, 0.3964], ["Si", "8d", 0.1792, 0.0631, 0.5869]], "relaxed_in": "r²SCAN", "starting_structure": "a calculated one from the Materials Project"}, "values": {"formation_energy_in_BEEF-vdW_in_eV_per_atom": -0.581, "spread_of_the_formation_energy_over_BEEF-vdW's_ensemble_in_eV_per_atom": 0.175}, "notes_on_the_results": {"notes": ["The crystal was relaxed again in BEEF-vdW, without spin, as its ground state had no moments, and its volume grew by 1.7%.", "Formation energy: −0.581 eV per atom, with a spread of 0.175, from hcp Ru (space group P6_3/mmc) and Si (space group Fd-3m)."], "on_the_method": {"uncertainty_of_the_calculation": {"formation energy": "0.17 eV per atom"}}}, "run_times": {"this_calculation": ["VASP, BEEF-vdW single point, 3 runs (40 atoms): from 1.9 min (8 k-points, light settings) to 5.8 min (64 k-points) on 32 vCPUs, summing to 12 min.", "The learned potential PET-OMat, finite-difference Hessian to precondition DFT's relaxation (40 atoms): 17 s on 4 vCPUs (AMD EPYC).", "VASP, BEEF-vdW relaxation (40 atoms, 24 k-points, 5 steps): 23 min on 32 vCPUs (AMD EPYC).", "VASP, BEEF-vdW single point with its error ensemble (40 atoms, 54 k-points): 4.0 min on 32 vCPUs (Intel Xeon).", "VASP, BEEF-vdW single point with its error ensemble, 2 runs (2 atoms): 25 s (8×8×8 k-mesh) and 26 s (4,719 k-points) on 16 vCPUs.", "Together these used 21 vCPU-hours."]}}